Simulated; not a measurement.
{"formula": "Ra2Mg(BO3)2", "space_group": "R-3m", "property": "effective masses", "method": {"name": "r²SCAN without spin–orbit coupling or phonons, as the bare bands' conductivity masses, averaged over each edge's carriers at 300 K", "program": "The DFT code and BoltzTraP2 26.3.1", "known_error": "In our tests against HSE06 with spin–orbit coupling, r²SCAN's mean masses were 8% off for the electrons of 12 semiconductors and 13% off for the holes of nine, which were mostly too light."}, "notes": ["A carrier's mass is the harmonic mean over directions.", "The distance to the next band is the least at one k-point, among the states within 0.1 eV of the edge.", "The remaining notes are on the crystal's structure and ground state.", "Nearly all the compounds of Ra from which the hull is built are copies of like elements' compounds, so a missing competing phase is likelier than usual.", "The gap in r²SCAN is typically 20 to 30% too narrow, by our tests."], "structure": {"cell": {"a": 5.435, "c": 17.055}, "sites": [["Ra", "6c", 0, 0, 0.2244], ["Mg", "3a", 0, 0, 0], ["B", "6c", 0, 0, 0.4071], ["O", "18h", 0.1476, 0.8524, 0.5937]], "relaxed_in": "r²SCAN", "starting_structure": "a calculated one, made by putting other elements into a structure from the Materials Project or the Crystallography Open Database, with its cell estimated from like compounds, by learned potentials and a fit to DFT's volumes"}, "values": {"electron_mass_mₑ": 0.38, "electron_masses_by_direction_mₑ": {"in the ab plane": 0.49, "along c": 0.27}, "electron_density_of_states_mass_mₑ": 0.39, "effective_density_of_conduction_states_at_300_K_per_cm3": 6.2e+18, "conduction_bottom_at": "Γ", "distance_to_the_next_conduction_band_eV": 0.69, "hole_mass_mₑ": 2.7, "hole_masses_by_direction_mₑ": {"in the ab plane": 1.9, "along c": 11}, "hole_density_of_states_mass_mₑ": 2.9, "effective_density_of_valence_states_at_300_K_per_cm3": 1.2e+20, "valence_top_at": "Γ", "distance_to_the_next_valence_band_eV": 0.19}, "ground_state": {"method": "r²SCAN", "program": "dft", "energy_above_hull_meV_per_atom": 0, "magnetic_order": "none"}, "run_times": {"this_property": ["r²SCAN single point with band energies, 3 runs (11 atoms, 108 k-points): from 12 s (bands at 24 k-points) to 29 s (bands at 125 k-points) on 4 vCPUs (Intel Xeon), summing to 56 s.", "r²SCAN single point with band energies, 3 runs (11 atoms, 108 k-points): from 13 s (bands at 320 k-points) to 16 s (bands at 219 k-points) on 16 vCPUs (Intel Xeon), summing to 44 s.", "BoltzTraP2, band interpolation and Boltzmann transport (11 atoms, 5 bands, 389 irreducible k-points): 25 s on 4 vCPUs (AMD EPYC).", "Together these used 17 vCPU-minutes."]}}